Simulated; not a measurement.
{"formula": "Cd2Ge2As3P", "space_group": "C2", "property": "point defect", "of": {"defect": "O on As's site", "site": ["As", "4c", 0.2505, 0.2608, 0.7244]}, "method": {"name": "HSE06 supercell at one k-point, with the atoms held where r²SCAN+rVV10 left them after a search in PBEsol, and corrected for its size", "program": "VASP 6.6.1, with our DFT code for the band gap and the permittivities, and pydefect 0.10.1 for the correction", "known_error": "Twenty donors' levels were 0.13 eV from measured ones on average, but the eight deeper than 0.1 eV were 0.3 off and the worst 1.2."}, "notes": ["Only the nearest neighbours are listed, so longer bonds may be left out."], "caution": "Some of these results are doubtful; see the notes after them.", "structure": {"cell": {"a": 12.538, "b": 5.921, "c": 5.879, "beta": 117.47}, "sites": [["Cd", "4c", 0.1205, 0, 0.8608], ["Ge", "4c", 0.1236, 0.5125, 0.3781], ["As", "2a", 0, 0.2878, 0], ["As", "4c", 0.2505, 0.2608, 0.7244], ["P", "2b", 0, 0.7225, 0.5]], "relaxed_in": "r²SCAN+rVV10", "starting_structure": "a calculated one from the Open Quantum Materials Database"}, "values": {"host_band_gap_eV": 0.82, "stable_charges": [1, -1], "further_charges_may_be_stable": true, "transition_levels": [{"charges": "+1/-1", "above_valence_band_eV": 0.5, "below_conduction_band_eV": 0.32}]}, "ground_state": {"method": "r²SCAN+rVV10", "program": "our DFT code", "energy_above_hull_meV_per_atom": 2, "magnetic_order": "none"}, "notes_on_the_results": {"notes": ["Charges from +1 to −1 were calculated, in a supercell of 48 atoms whose images lie 10.9 Å apart. There, at one mean-value k-point, away from Γ, VASP relaxed nine defect structures with PBEsol, and then, with r²SCAN+rVV10, the best at each charge that the defect held. A relaxation stops, often at its first step in the second functional, once it is predicted to gain under 4 meV more in the first or 8 meV in the second, and that gain is counted. One that runs out of steps may have up to 50 meV left. The size correction (after Kumagai and Oba) uses a static permittivity of 13.7 to 14.2 by axis, from our DFT code's perturbation theory with r²SCAN. That functional gives this crystal a direct gap of only 0.45 eV, so the permittivity is a rough one, from a coarse k-mesh that avoids the points of high symmetry. Of two sites it is on the one that is lowest at a charge of +1, by 0.01 eV in PBEsol. Its other charges were started only there, and on another site its levels may differ.", "VASP then ran HSE06 on three of the defect's structures and on the perfect cell, with the atoms held. Those are the states that were stable in r²SCAN or might become so, and the hybrid hasn't tested any other charge. The valence-band top is the perfect cell's highest level, moved by r²SCAN's step from its k-point to the true top, and the gap of 0.8 eV is HSE06's by our DFT code.", "As the Fermi level rises through the gap, the defect's charge goes from +1 to −1. (+1/−1) lies 0.50 eV above the valence-band top and 0.32 eV below the conduction-band bottom. It takes more than one electron at once, but there the charge 0 lies 0.06 eV higher, so near that a negative U isn't shown.", "Counting from the valence-band top, the study from r²SCAN+rVV10's energies, in the same gap, has (+1/−1) at 0.39 eV.", "At a charge of +1, it has 2 Ge at 1.96 Å and 2 Cd at 2.71 Å, where As had 2 Ge at 2.43 Å and 2 Cd at 2.63 Å, and lies 0.4 Å off the site. At a charge of −1, it has 1 Ge at 1.80 Å and 2 Cd at 2.28 Å, where As had 2 Ge at 2.43 Å and 2 Cd at 2.63 Å (of which 1 Ge is now 2.87 Å away), and lies 0.8 Å off the site.", "The remaining notes are on the crystal's structure and ground state.", "In r²SCAN+rVV10, a gap as narrow as this crystal's is often half the real one, or less."]}, "run_times": {"this_property": ["Our DFT code, r²SCAN single point, 2 runs (8 atoms): 12 s (48 k-points) and 16 s (200 k-points) on 4 vCPUs (Intel Xeon 6975P-C).", "Our DFT code, r²SCAN single point with band energies, 3 runs (8 atoms): from 11 s (135 k-points, bands at 5 k-points) to 31 s (135 k-points, bands at 172 k-points) on 4 vCPUs, summing to 60 s.", "Our DFT code, HSE06 single point with band energies (8 atoms, 75 k-points, bands at 2 k-points): 69 s on 16 vCPUs (AMD EPYC).", "Our DFT code, r²SCAN DFPT permittivity and Born charges with their ground state (8 atoms, 50 k-points): 1.9 min on 16 vCPUs (AMD EPYC).", "Our DFT code, r²SCAN DFPT Γ-point phonons with their ground state (8 atoms, 50 k-points): 13 min on 16 vCPUs (AMD EPYC).", "pydefect, finite-size charge corrections, 10 runs: 2 to 3 s each on 4 vCPUs, summing to 21 s.", "Its runs, timed or not, include those on the perfect crystal, and the semilocal search for the defect's structures."]}}